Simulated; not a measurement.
{"formula": "LuScO3", "space_group": "Pnma", "property": "Seebeck coefficient against doping and temperature", "of": {"carriers": "holes"}, "method": {"name": "Boltzmann equation at a constant relaxation time, on r²SCAN's bands with spin–orbit coupling", "program": "The DFT code and BoltzTraP2 26.3.1", "known_error": "In our only tests with gaps over 1 eV in r²SCAN, on three oxides and TiCoSb, whose gaps reach 2.2 eV, it fell short of all 14 measured coefficients, typically by a third."}, "notes": ["r²SCAN puts lutetium's filled 4f level too high, which may make the holes too heavy. In our tests on 66 wide-gap oxides of Lu, their conductivity mass in r²SCAN was typically 1.5 times that on HSE06's bands, and in 20 it was over twice that.", "BoltzTraP2 interpolated the bands from 139 k-points that symmetry leaves distinct, and misses further points near the edges by about 2 meV.", "Each mass is that of one parabolic band with as many holes and the same conductivity or Seebeck coefficient.", "The values without an axis are for grains of all orientations side by side.", "While one sign of carrier conducts, the coefficient depends on how the relaxation time changes with energy, and not on its length. The second set of values has scattering in proportion to the density of states, which in doped crystals missed measurements by more, nearly always falling short, and sometimes had the wrong sign.", "Doping only moves the Fermi level in the static crystal's bands, which is crude at 10²¹ per cm³. Phonon drag and polarons are left out, and whether the crystal can be so doped or so heated isn't calculated.", "The remaining notes are on the crystal's structure and ground state.", "The gap in r²SCAN is typically 20 to 30% too narrow, by our tests."], "caution": "Some of these results are doubtful; see the notes after them.", "values": {"net_doping_per_cm3": [1e+18, 1e+19, 1e+20, 1e+21], "seebeck_coefficient_microvolt_per_K": {"300 K": [744, 546, 350, 163], "600 K": [820, 622, 423, 227], "900 K": [861, 663, 464, 267]}, "seebeck_coefficient_with_scattering_by_density_of_states_microvolt_per_K": {"300 K": [618, 421, 235, 95], "600 K": [748, 549, 352, 165], "900 K": [806, 608, 410, 215]}, "seebeck_coefficient_by_axis_microvolt_per_K": {"a": {"300 K": [759, 561, 367, 187], "600 K": [846, 647, 449, 254], "900 K": [886, 687, 489, 291]}, "b": {"300 K": [738, 540, 343, 152], "600 K": [803, 605, 407, 209], "900 K": [841, 643, 445, 246]}, "c": {"300 K": [750, 552, 358, 181], "600 K": [841, 643, 445, 250], "900 K": [884, 685, 487, 290]}}, "conductivity_over_relaxation_time_1e18_per_ohm_m_s": {"300 K": [0.008, 0.079, 0.78, 7.1], "600 K": [0.005, 0.05, 0.49, 4.6], "900 K": [0.0033, 0.033, 0.33, 3.1]}, "conductivity_over_relaxation_time_by_axis_1e18_per_ohm_m_s": {"a": {"300 K": [0.0048, 0.048, 0.48, 4.5], "600 K": [0.0036, 0.036, 0.36, 3.5], "900 K": [0.0027, 0.027, 0.27, 2.6]}, "b": {"300 K": [0.016, 0.16, 1.5, 14], "600 K": [0.0088, 0.088, 0.87, 7.9], "900 K": [0.0054, 0.054, 0.53, 4.9]}, "c": {"300 K": [0.0035, 0.035, 0.34, 3.1], "600 K": [0.0024, 0.024, 0.24, 2.3], "900 K": [0.0018, 0.018, 0.18, 1.7]}}, "fermi_level_below_the_valence_band_top_eV": {"300 K": [-0.15, -0.09, -0.03, 0.04], "600 K": [-0.38, -0.26, -0.14, -0.01], "900 K": [-0.63, -0.45, -0.27, -0.09]}, "conductivity_mass_in_electron_masses": {"300 K": [3.5, 3.5, 3.6, 4.0], "600 K": [5.7, 5.7, 5.7, 6.2], "900 K": [8.6, 8.6, 8.6, 9.1]}, "seebeck_mass_in_electron_masses": {"300 K": [7.0, 7.0, 7.0, 6.9], "600 K": [6.3, 6.3, 6.2, 6.1], "900 K": [5.7, 5.7, 5.7, 5.6]}, "highest_power_factor_over_relaxation_time_1e10_W_per_m_K2_s": {"300 K": 19, "600 K": 24, "900 K": 22}, "doping_at_that_power_factor_per_cm3": {"300 K": 9e+20, "600 K": 1e+21, "900 K": 1e+21}, "seebeck_coefficient_at_that_power_factor_microvolt_per_K": {"300 K": 169, "600 K": 227, "900 K": 267}, "gap_of_these_bands_eV": 5.15}, "structure": {"cell": {"a": 5.647, "b": 7.896, "c": 5.338}, "sites": [["Lu", "4c", 0.0639, 0.25, 0.4772], ["Sc", "4a", 0, 0, 0], ["O", "4c", 0.4362, 0.25, 0.6392], ["O", "8d", 0.1922, 0.5729, 0.6887]], "relaxed_in": "r²SCAN", "starting_structure": "a calculated one from the Materials Project"}, "ground_state": {"method": "r²SCAN", "program": "dft", "energy_above_hull_meV_per_atom": 43, "magnetic_order": "none"}, "notes_on_the_results": {"notes": ["The bands have a gap of 5.15 eV, against a gap of 5.18 eV without spin–orbit coupling.", "Within 0.3 eV of their top, the valence bands have maxima at Γ (one valley), at Γ (one valley, 0.05 eV lower), at the zone-boundary point k = (0.5, 0, 0.5) (one valley, 0.07 eV lower), at Γ (one valley, 0.07 eV lower) and further off at other points. Here k is in the reciprocal axes of the conventional cell. Valleys with a barrier of under 15 meV between them count as one.", "The highest power factor is sought among the dopings of 10¹⁷ to 10²¹ per cm³ that give the coefficient the carriers' own sign, and leave the Fermi level within 0.5 eV of the gap. At 600 and 900 K it is still rising at one of those limits."]}, "run_times": {"this_property": ["r²SCAN+SOC single point with band energies, 2 runs (20 atoms, 36 k-points): 29 s (bands at 42 k-points) and 68 s (bands at 129 k-points) on 16 vCPUs (AMD EPYC).", "BoltzTraP2, band interpolation and Boltzmann transport (20 atoms, 37 bands, 139 irreducible k-points): 8 s on 4 vCPUs (AMD EPYC).", "BoltzTraP2, band interpolation and search for valleys (20 atoms, 37 bands, 139 irreducible k-points): 2 s on 4 vCPUs (AMD EPYC).", "Together these used 27 vCPU-minutes."]}}